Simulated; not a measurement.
{"formula": "BaCu2Se2", "space_group": "Pnma", "property": "point defect", "of": {"defect": "interstitial Se"}, "method": {"name": "HSE06 supercell at one k-point, with the atoms held where r²SCAN left them after a search in PBEsol, and corrected for its size", "program": "VASP 6.6.1, with our DFT code for the band gap and the permittivities, and pydefect 0.10.1 for the correction"}, "notes": ["Charges from 0 to −2 were calculated, in a supercell of 60 atoms whose images lie 9.6 Å apart. There, at one mean-value k-point, away from Γ, VASP relaxed nine defect structures with PBEsol, and then, with r²SCAN, the best at each charge that the defect held. A relaxation stops, often at its first step in the second functional, once it is predicted to gain under 4 meV more in the first or 8 meV in the second, and that gain is counted. One that runs out of steps may have up to 50 meV left. The size correction (after Kumagai and Oba) uses a static permittivity of 15.8 to 17.5 by axis.", "Only its likeliest places were calculated, so a lower one may have been missed. Only the nearest neighbours are listed, so longer bonds may be left out.", "The remaining notes are on the crystal's structure and ground state.", "r²SCAN puts Cu's and Ag's filled d levels too high, so such a compound's gap is typically 0.6 to 1.1 eV too narrow, and can close."], "caution": "Some of these results are doubtful; see the notes after them.", "structure": {"cell": {"a": 9.576, "b": 4.198, "c": 10.783}, "sites": [["Ba", "4c", 0.2414, 0.25, 0.1772], ["Cu", "4c", 0.0555, 0.25, 0.8885], ["Cu", "4c", 0.0783, 0.25, 0.4572], ["Se", "4c", 0.341, 0.25, 0.4608], ["Se", "4c", 0.4788, 0.25, 0.8309]], "relaxed_in": "r²SCAN", "starting_structure": "a measured one from the Crystallography Open Database"}, "values": {"host_band_gap_eV": 1.69, "stable_charges": null, "transition_levels": [{"charges": "0/-2", "above_valence_band_eV": null, "below_conduction_band_eV": null}]}, "ground_state": {"method": "r²SCAN", "program": "our DFT code", "energy_above_hull_meV_per_atom": 1, "magnetic_order": "none"}, "notes_on_the_results": {"notes": ["VASP then ran HSE06 on two of the defect's structures and on the perfect cell, with the atoms held. Those are the states that were stable in r²SCAN or might become so, and the hybrid hasn't tested any other charge. The valence-band top is the perfect cell's highest level, moved by r²SCAN's step from its k-point to the true top, and the gap of 1.7 eV is HSE06's by our DFT code.", "As the Fermi level rises through the gap, the defect's charge seems to go from 0 to −2. (0/−2) isn't settled: at a charge of −1, the search for a trapped hole found only one that has at most a quarter of its orbital on any one atom, and whose depth this method can't give. Such a carrier can still be a small polaron that one atom shares with its neighbours. By r²SCAN or r²SCAN+rVV10, with the self-interaction taken out, most that we examined had over two thirds of their orbital on seven atoms. Whatever that state's energy, the charges 0 and −2 cross 1.58 eV above the valence-band top and 0.10 eV below the conduction-band bottom. The charge of 0 may not be stable at all, since the state at a charge of −1 may lie lower. No positive state was found to be stable in the gap.", "Counting from the valence-band top, the study from r²SCAN's energies, in the same gap, has (0/−2) unsettled at 1.56 eV.", "At a charge of −2, it has 3 Cu at 2.37 to 2.49 Å and 2 Ba at 3.11 to 3.35 Å, and one Cu atom has moved 1.9 Å away from it. At a charge of 0, it has 1 Cu at 2.29 Å, 2 Se at 2.44 to 2.78 Å and 2 Ba at 3.00 to 3.22 Å, and one Cu atom has moved 1.0 Å away from it.", "No run was made at a positive charge, since the search stops where PBEsol shows no level of the defect's own for more holes, so such a state isn't ruled out.", "The remaining notes are on the crystal's structure and ground state.", "An estimate puts this formula's other structure higher. It rests on a stored DFT result in our DFT code's r²SCAN+D3, shifted by a fit to the scale of our DFT code's r²SCAN. Only the shift depends on a structure that a learned potential relaxed."], "on_the_method": {"known_error": "This sort of defect wasn't checked systematically, but donors' levels deeper than 0.1 eV were 0.3 eV from measured ones on average, and anion vacancies' 0.5 eV."}}, "run_times": {"this_property": ["Our DFT code, r²SCAN single point (20 atoms, 24 k-points): 17 s on 4 vCPUs (AMD EPYC).", "Our DFT code, HSE06 single point (20 atoms, 63 k-points): 2.5 min on 32 vCPUs (AMD EPYC).", "Our DFT code, r²SCAN single point with band energies (20 atoms, 63 k-points, bands at 4 k-points): 33 s on 4 vCPUs (AMD EPYC).", "Our DFT code, r²SCAN DFPT Γ-point phonons, permittivity and Born charges with their ground state (20 atoms, 60 k-points, 220-point k-mesh for the density and further k-points of its own for the field's response): 11 min on 16 vCPUs (AMD EPYC).", "pydefect, finite-size charge corrections, 13 runs: 2 to 6 s each on 4 vCPUs, summing to 40 s.", "Its runs, timed or not, include those on the perfect crystal, and the semilocal search for the defect's structures."]}}